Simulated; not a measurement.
{"formula": "CoAu3(NH3)6(CN)6·2H2O", "space_group": "P-1", "property": "orbital make-up of the electronic states", "method": {"name": "r²SCAN+rVV10, with Löwdin's projections of the states", "program": "our DFT code", "known_error": "In our tests on 61 crystals, our DFT code and VASP agreed within 0.05 eV on a centre and 1 point on a share nine times in ten, but another choice of orbitals often changes a share by 10 to 60% of itself, and typically moves a centre by 0.1 eV, or by 0.3 for an early metal's d and 0.7 for a metal's p."}, "notes": ["Our DFT code projects the states on free atoms' orbitals, made orthogonal by Löwdin's method, and our own script averages over energy, so counts and shares are approximate.", "A shell's centre is the mean energy of the middle 80% of its filled states, over all its element's atoms, and its marks are the means around their 10% and 90% points. Its count includes its share of the bonds, so a formally empty shell has one too.", "What a shell has below the lowest energy that is counted, as in the 2s bands of N, O and F, is left out, so its count can be short.", "Energies are from the valence-band top, and states are counted down to −12 eV. A shell may have gaps between its marks, so its centre is a mean and needn't be a level. Weight in a distant band can pull a mark far out, and the centre too.", "The shares of the highest filled and the lowest empty state are means over any states that are degenerate with them. Those within 0.3 eV can differ, since a flatter band nearby can outweigh that state.", "The rest of the states lies in shells that aren't named, such as most elements' outer s, or in no orbital, as between the atoms. Most metals' empty p shells aren't projected on, so their neighbours' counts and shares take in part of that weight.", "These states are calculated without spin–orbit coupling, which would split Au 5d.", "The remaining notes are on the crystal's structure and ground state.", "In a crystal of molecules, the gap in r²SCAN+rVV10 was typically 35 to 45% narrower than by G₀W₀ in our tests.", "With spin–orbit coupling a gap in r²SCAN+rVV10 is usually too narrow, so it needn't be nearer the real one than the gap without.", "r²SCAN puts the magnetic metals Cr, Fe and Co too low in energy beside many of their compounds, so this crystal's energy above the hull may be too high."], "caution": "The crystal's structure or ground state is in some doubt; see the notes after the results.", "values": {"filled_shells": {"Co 3d": {"electrons_per_atom": 7.4, "centre_eV": -1.48, "lower_mark_eV": -4.7, "upper_mark_eV": -0.9}, "Au 5d": {"electrons_per_atom": 9.5, "centre_eV": -2.91, "lower_mark_eV": -5.7, "upper_mark_eV": -1.7}, "C 2p": {"electrons_per_atom": 2.6, "centre_eV": -4.03, "lower_mark_eV": -7.7, "upper_mark_eV": -2.3}, "O 2p": {"electrons_per_atom": 5.0, "centre_eV": -4.71, "lower_mark_eV": -8.5, "upper_mark_eV": -2.4}, "N 2p": {"electrons_per_atom": 3.9, "centre_eV": -4.94, "lower_mark_eV": -8.1, "upper_mark_eV": -2.4}, "H 1s": {"electrons_per_atom": 0.4, "centre_eV": -7.52, "lower_mark_eV": -8.5, "upper_mark_eV": -5.4}}, "shares_within_0.3_eV_of_the_valence_band_top_percent": {"Au 5d": 50, "C 2p": 8, "N 2p": 5, "the rest": 36}, "shares_within_0.3_eV_of_the_conduction_band_bottom_percent": {"Co 3d": 56, "N 2p": 27, "C 2p": 3, "H 1s": 2, "the rest": 12}, "shares_of_the_highest_filled_state_percent": {"Au 5d": 48, "C 2p": 8, "N 2p": 5, "the rest": 38}, "shares_of_the_lowest_empty_state_percent": {"Co 3d": 49, "N 2p": 25, "C 2p": 7, "H 1s": 3, "the rest": 16}}, "structure": {"cell": {"a": 6.979, "b": 7.615, "c": 8.922, "alpha": 94.28, "beta": 89.12, "gamma": 104.19}, "sites": [["Co", "1a", 0, 0, 0], ["Au", "1g", 0, 0.5, 0.5], ["Au", "2i", 0.4342, 0.696, 0.4749], ["C", "2i", 0.0651, 0.2811, 0.5692], ["C", "2i", 0.3936, 0.5856, 0.2665], ["C", "2i", 0.4682, 0.8147, 0.6804], ["O", "2i", 0.1507, 0.515, 0.8767], ["N", "2i", 0.0236, 0.1568, 0.1874], ["N", "2i", 0.1044, 0.1561, 0.6163], ["N", "2i", 0.1407, 0.8429, 0.0924], ["N", "2i", 0.2515, 0.1442, 0.9281], ["N", "2i", 0.3594, 0.5203, 0.1448], ["N", "2i", 0.4806, 0.8796, 0.8034], ["H", "2i", 0.0402, 0.9168, 0.7254], ["H", "2i", 0.0501, 0.7191, 0.113], ["H", "2i", 0.0396, 0.7363, 0.8205], ["H", "2i", 0.1674, 0.2123, 0.2169], ["H", "2i", 0.2509, 0.8182, 0.0241], ["H", "2i", 0.2312, 0.1876, 0.8252], ["H", "2i", 0.2308, 0.5204, -0.0328], ["H", "2i", 0.2066, 0.8993, 0.1913], ["H", "2i", 0.3148, 0.2556, -0.0029], ["H", "2i", 0.2441, 0.5211, 0.7952], ["H", "2i", 0.3535, 0.0687, 0.9116]], "relaxed_in": "r²SCAN+rVV10", "starting_structure": "a calculated one from the Materials Cloud three-dimensional crystals database, as copied in the data set Massive Atomic Diversity"}, "ground_state": {"method": "r²SCAN+rVV10", "program": "our DFT code", "energy_above_hull_meV_per_atom": 107, "magnetic_order": "none"}, "notes_on_the_results": {"notes": ["The remaining notes are on the crystal's structure and ground state.", "The crystal's relaxation moved far from the starting structure."]}, "run_times": {"this_property": ["Our DFT code, r²SCAN+rVV10 single point with density of states (46 atoms, 48 k-points, 448-point k-mesh for the density of states): 1.9 min on 16 vCPUs (AMD EPYC)."]}}